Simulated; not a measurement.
{"formula": "VS4", "space_group": "C2/c", "property": "magnetic ordering temperature, exchange couplings and magnons", "method": {"name": "r²SCAN linear response, with a classical Monte Carlo", "program": "The DFT code and UppASD 6.0.2", "known_error": "On insulators it came within a fifth of the measured ordering temperature for 10 of 16 in our first test, but within a quarter for only 3 of 11 in a second, where it gave 0.5 to 5 times the measured one."}, "notes": ["The spins are turned slightly, with all the electrons free to relax, and the energy is mapped on E = −Σ J e·e over pairs of unit vectors, so a positive J favours parallel spins.", "The response is on a k-mesh of 30 points, with 412 empty bands and a smearing of 0.05 eV.", "The Curie–Weiss temperature is much rougher than an ordering temperature, and can have the wrong sign where couplings compete.", "A coupling's neighbours are the number of such pairs that an atom of its first site has, on average.", "With the same couplings, quantum spins S would have mean-field and Curie–Weiss temperatures (S + 1)/S times as large as these classical ones.", "The remaining notes are on the crystal's structure and ground state.", "Without a U, the gap in r²SCAN+rVV10 of a compound with moments on an open d shell can be several times too narrow.", "r²SCAN+rVV10 can choose the wrong magnetic order, or give one to a crystal that really has none."], "caution": "Some of these results are doubtful; see the notes after them.", "structure": {"cell": {"a": 12.808, "b": 10.344, "c": 6.792, "beta": 110.87}, "sites": [["V", "8f", 0.1259, 0.2486, 0.3759], ["S", "8f", 0.0168, 0.3464, 0.0278], ["S", "8f", 0.0317, 0.1509, 0.0422], ["S", "8f", 0.2225, 0.2021, 0.7443], ["S", "8f", 0.247, 0.0687, 0.5467]], "relaxed_in": "r²SCAN+rVV10", "starting_structure": "a measured one from the Crystallography Open Database"}, "values": {"neel_temperature_K": null, "mean_field_temperature_K": 461, "curie_weiss_temperature_K": -391, "model_keeps_the_order": true, "magnon_bandwidth_meV": 423, "fastest_magnon_speed_km_per_s": 200, "mean_spins_with_what_they_induce_μB": {"V": 0.61}, "chief_couplings": [{"pair": "V–V", "distance_Å": 3.02, "neighbours": 1, "spins": "opposed", "J_meV": -64.1}, {"pair": "V–V", "distance_Å": 3.07, "neighbours": 1, "spins": "opposed", "J_meV": -42.5}, {"pair": "V–V", "distance_Å": 6.09, "neighbours": 2, "spins": "parallel", "J_meV": 5.7}, {"pair": "V–V", "distance_Å": 6.79, "neighbours": 2, "spins": "parallel", "J_meV": -0.6}, {"pair": "V–V", "distance_Å": 8.23, "neighbours": 2, "spins": "opposed", "J_meV": -0.49}, {"pair": "V–V", "distance_Å": 8.23, "neighbours": 2, "spins": "opposed", "J_meV": -0.08}]}, "ground_state": {"method": "r²SCAN+rVV10", "program": "dft", "energy_above_hull_meV_per_atom": 0, "magnetic_order": "antiferromagnetic"}, "notes_on_the_results": {"notes": ["In this calculation it is an insulator.", "All of one atom's couplings add up to: V +119 meV. In such a sum each counts as positive where it favours this order. The model fades them out between 7 and 14 Å, and each sum is of the faded ones, though the chief couplings are given whole. In the model, parallel spins lie 110 meV per spin above this order, with the structure held.", "This order isn't quite stable in the model, but cooling it in UppASD finds nothing that is lower by a thousandth of its energy.", "In a classical Monte Carlo (UppASD) it orders at 29 K, against 461 K in mean field. Its couplings of over a twentieth of the strongest join the spins only into chains. The Monte Carlo's figure then rests on what little holds the order together, and on the shape of the sample that was simulated, so it isn't given as a value. Whether and where the real crystal orders would also depend on quantum fluctuations and on the anisotropy, which is left out.", "The magnons are from linear spin-wave theory without anisotropy. The long waves' speed in the slowest direction couldn't be settled."]}, "run_times": {"this_property": ["r²SCAN single point (40 atoms, 24 k-points, spin-polarised, light settings): 20 s on 16 vCPUs (AMD EPYC).", "r²SCAN single point with exchange couplings (40 atoms, 30 k-points, spin-polarised): 18 min on 16 vCPUs (AMD EPYC).", "UppASD, classical Heisenberg Monte Carlo temperature scan with the model's ground state and spin waves (8 spins and 464 couplings per cell, supercells of some thousands of spins): 34 s on 16 vCPUs (AMD EPYC).", "Together these used 5.2 vCPU-hours."]}}